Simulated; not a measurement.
{"formula": "Cu6Zn6In", "space_group": "Immm", "property": "electric field gradients and quadrupole couplings", "method": {"name": "r²SCAN", "program": "dft", "known_error": "In our tests on 74 crystals, 83 quadrupole couplings of various elements lay typically 10% from the measured ones, and within 25% four times in five, though small ones can be far off."}, "notes": ["The gradients are for atoms at rest. Vzz is the tensor's principal value of largest size. A coupling is the size of eQVzz/h, for the isotope's tabulated quadrupole moment Q (Stone, IAEA, INDC(NDS)-0833, 2021). A site's number counts its element's sites in the structure's order.", "Spin–orbit coupling is left out, which can move the gradients at and beside In. In our tests it moved some heavy elements' by next to nothing, and Bi's in Bi₂Se₃ by over half."], "caution": "Some of these results are doubtful; see the notes after them.", "structure": {"cell": {"a": 4.915, "b": 8.426, "c": 8.54}, "sites": [["Cu", "4g", 0, 0.2293, 0], ["Cu", "8k", 0.25, 0.25, 0.25], ["Zn", "4h", 0, 0.1566, 0.5], ["Zn", "4i", 0, 0, 0.2002], ["Zn", "4j", 0.5, 0, 0.3495], ["In", "2b", 0, 0.5, 0.5]], "relaxed_in": "r²SCAN", "starting_structure": "a calculated one from the Alexandria database"}, "values": {"sites": {"Cu1": {"Vzz_1e21_V_per_m2": -5.26, "asymmetry": 0.35, "Vzz_axis": "along c", "isotope": "63Cu", "quadrupole_coupling_size_MHz": 28.0, "highest_NQR_line_MHz": 14.3}, "Cu2": {"Vzz_1e21_V_per_m2": -5.16, "asymmetry": 0.42, "Vzz_axis": "at 27° to its shortest bond (to Cu)", "isotope": "63Cu", "quadrupole_coupling_size_MHz": 27.4, "highest_NQR_line_MHz": 14.1}, "Zn1": {"Vzz_1e21_V_per_m2": 3.6, "asymmetry": 0.64, "isotope": "67Zn", "quadrupole_coupling_size_MHz": 10.6, "highest_NQR_line_MHz": 2.98}, "Zn2": {"Vzz_1e21_V_per_m2": -7.57, "asymmetry": 0.16, "isotope": "67Zn", "quadrupole_coupling_size_MHz": 22.3, "highest_NQR_line_MHz": 6.67}, "Zn3": {"Vzz_1e21_V_per_m2": -5.36, "asymmetry": 0.02, "isotope": "67Zn", "quadrupole_coupling_size_MHz": 15.8, "highest_NQR_line_MHz": 4.74}, "In": {"Vzz_1e21_V_per_m2": -1.68, "asymmetry": 0.59, "isotope": "115In", "quadrupole_coupling_size_MHz": 31.4, "highest_NQR_line_MHz": 5.08}}}, "ground_state": {"method": "r²SCAN", "program": "dft", "energy_above_hull_meV_per_atom": 47, "magnetic_order": "none"}, "notes_on_the_results": {"notes": ["By Löwdin's projections, Cu1's d orbitals hold 9.81 electrons, and dxy + dx²−y² − (dxz + dyz)/2 − dz² is +0.01, with z along the axis of Vzz; Cu2's d orbitals hold 9.81 electrons, and dxy + dx²−y² − (dxz + dyz)/2 − dz² is +0.02, with z along the axis of Vzz. These counts move charge from anions to cations, so they compare only between sites with like neighbours, and to about 0.03 electron. A positive imbalance makes Vzz more positive, but uneven p orbitals, which aren't counted, often outweigh it.", "At Zn1, Zn2, Zn3 and In, a coarser mesh of k-points may change the gradient by up to a quarter, or by 0.04 × 10²¹ V/m² where it is small."]}, "run_times": {"this_property": ["r²SCAN single point with electric field gradients, 2 runs (13 atoms): 17 s (1,215 k-points) and 25 s (500 k-points) on 16 vCPUs.", "r²SCAN single point (13 atoms, 500 k-points): 19 s on 16 vCPUs (Intel Xeon).", "Together these used 16 vCPU-minutes."]}}